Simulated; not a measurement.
{"film": "Pt", "face": "Pt(111)", "precursor": "Pt(CH3)3Cp", "co_reactants": ["N2O"], "abbreviations": {"CpH": "cyclopentadiene, C5H6", "Cp": "cyclopentadienyl, C5H5"}, "about": "A calculated cycle of thermal atomic layer deposition (ALD), in growth on one face of the film itself, so it says nothing of nucleation on another material. Its values are calculated, and use a measurement only where they say so. The precursor and the process may never have been tried, and volatility wasn't calculated. * marks an adsorbed species, (g) a gas and (s) a solid. Formulas show which atoms are joined, and no multiple bonds.", "caveat": "In rev-vdW-DF2's tests of this slab with Cl, CO and an adatom, a finer k-mesh than the energies' moved an energy of adsorption by up to 0.02 eV (1.5%), a wider cell (where the site was the same) by 0.03 eV (1.7%), and more held layers by 0.04 eV (2.7%), where the percentages are of those energies' mean size.", "series": ["Thermal ALD on Pt(111) with N2O, in which the metal's precursor changes", "Thermal ALD on Pt(111) from Pt(CH3)3Cp, in which the co-reactant changes", "Thermal ALD from Pt(CH3)3Cp and N2O, in which the film or its face changes"], "conditions": "Pt(CH3)3Cp at 10 Pa for 2 s, then N2O at 100 Pa for 10 s, each followed by 5 s in vacuum.", "method": {"slab": "The slab was cut from the crystal at rev-vdW-DF2's lattice (a = 3.954 Å), and is 6.8 Å thick, with its lowest 50% of atoms held.", "dft": "Plane-wave PAW DFT in our DFT code. Each adsorbed fragment and each step was calculated alone on a slab about 11 to 14 Å wide. Learned potentials proposed poses and paths, and rev-vdW-DF2 gave the structures and the adsorbates' harmonic vibrations. r²SCAN+rVV10, optB88-vdW and RPBE are single points on those. optB88-vdW is close kin to rev-vdW-DF2, so their agreement shows little. RPBE has no dispersion, and can leave a molecule unbound on those structures, which acts as a false barrier to its landing, so its kinetics means little for bulky precursors.", "network": "The steps were listed by rule: the loss of each ligand, the scissions of small fragments, chosen transfers of H and of ligands, and the ways to volatile products. A step outside that list may be faster. A metal complex or silane that any of our cycles doses is taken only in the pose in which it lands, even where a step makes it on the face. Some have a form that is lower by 0.2 to about 2 eV, so such a step can be far too slow. A larger ligand breaks down only by the one or two routes that a rough search with the learned potential PET-MAD found easiest, and takes H in one order. That choice matters: for one Ru precursor, adding other cycles' carbon fragments cut the growth 7 to 600 times, and the precursor's own deposition thousands of times.", "rates": "Harmonic transition-state theory, on the adsorbates' own modes less a saddle's lowest, with those under 50 cm⁻¹ raised to that, and ideal gases with their full entropy. There's no tunnelling, and equivalent paths count once. Diffusion and a molecule's landing in its adsorbed state are assumed to have no barrier. An atom joins or leaves a solid, with no barrier, as a bare adatom. On a flat face a lone one usually lies well above the solid, so the last ligand may leave more easily at a real step or island. A metal atom can also do so with one of the face's O, as at a kink, and in a further run with one halogen. Either can give etching, which may or may not be real. Where DFT's layers of a compound film's own elements, or of Al or Zn, gather into islands, atoms also pass straight between those and the solids, which can speed etching as well as growth, though a step's values are a lone adatom's. Other atoms first have to leave theirs.", "simulation": "Our own mean-field rate equations, with 15 sites a nm² and nothing fitted to measurements, ran from the clean face for up to 100 cycles. Residues can go on building up for thousands, so even a growth that isn't marked as still changing may later fall, or stop. By-products never return, one with a metal, Si or B but no C or H leaves no faster than its vapour pressure in that functional allows (where it isn't also a reactant, and the calculated solids and 100 Pa of O2 can make it up; RPBE's is often many powers of ten above the others', and can give false etching), and the face keeps its structure. In a cycle, residues stay on top and block the face, and a solid that their chemical potentials favour is only noted. The precursor was also run by itself, on the steps that all its cycles on this face share, and once more with its metal's carbides, nitrides, oxides and phosphides free to grow and one atomic layer of the film within reach. Any carbon of its own can also become graphite, with no barrier, in a third such run, and in no other. In those three its own O, and its N except on a nitride, are crowded as its other fragments are. No other solid has a surface of its own, so the model can miss the growth of an oxide that ends a real window. The cycles ended sooner only where they repeated exactly, or were very slow to integrate. Any others are marked as still changing if their deposit varied by over 5% plus 0.005 atoms a nm² in the last 30, unless they swing. A swing's mean can depend on the time steps. Bare foreign adatoms that are under 1e-20 a site name no solid, unless the face also holds islands of them, or bare carbon chains.", "crowding": "A fragment's binding weakens as in DFT's layers of it, or of one with the same two or more atoms other than H, and steeply beyond the densest, which a small cell can make too sharp for a large ligand. Any other, and NH3, is raised by the layer's spreading pressure times its van der Waals footprint, and if it's volatile by at most its binding. Any attraction in DFT's layers is left out, unless single atoms gather into islands. A gas with a calculated vapour pressure counts as volatile above 1e-4 Pa, a sharp switch that can itself start or stop the growth. Only this cycle's own layers lend their curves, so another cycle on this face may crowd the same fragment differently. A molecule that may lie on top of the layer takes almost no room, so one that evaporates slowly can pile up past a layer. A metal complex's saddle is raised as its reactants are, and any other by the mean of its two sides. There are no hydrogen bonds between unlike species, so NH3 and H2O are hindered too much. In 5678 of our rev-vdW-DF2 calculations of a fragment or a saddle in a layer of another, made after this rule was chosen, the mean rise was 0.52 eV, and 0.80 eV by this rule, whose mean error was 0.50 eV (77% of the rises' mean size). 40% of those layers were of O, CO, Cl or F, and 75% on pure metals. A full layer can jam, since a step's products need their whole size in it, which can give a false lack of growth. Growth can be very sensitive to those sizes: making one residue 7% smaller cut one cycle's a hundredfold, and giving fragments that differ only in H their own sizes, in place of one, moved some onsets by over 200 K, in several functionals alike. The model also assumes that H crowds only H, that bare metal atoms crowd only each other, that a co-reactant's own O, N, halogen, Si, B, Al or Zn species crowd only each other (but for O beside a halide or oxide precursor), and that all the rest crowd each other. In DFT's layers those groups do crowd each other. The assumption stands in for a real layer's defects and for reactions on top of it, so the groups' amounts can add up to more than a real face holds. One further run has a single group. Where a layer was calculated in two cells, and its lone fragment binds more strongly in the wider one than in the narrower, that gain is left out, as is any smaller repulsion."}, "checks_against_measurements": ["This model missed our pass mark against published processes (70% of each outcome right, and temperatures within 50 K, better than guessing their median and 75% in order). So did an earlier version, whose cases guided its changes. It ran at its own doses, on flat faces, and is fitted to no case, but wasn't built blind to any. Growth counted, self-limited or not, at any temperature that the paper tried, unless one foreign solid stayed favoured. The figures are rev-vdW-DF2's. Its new cases are too few for a pass. Of 6 processes that grew the metal, it grew it in 3, but all of those are just old cases with one more dose. In 6 that grew an oxide or a nitride, it grew no metal, but nothing else either. For 7 precursors, its temperatures of decomposition were a mean 219 K from the published ones (42% of the absolute temperature; +162 K with its sign), or 120 K (23%; +40 K) if their carbon can become graphite, against 85 K for guessing their median. Many of the published ones are only upper bounds, and one is disputed. On the old cases, which are no test of the changes, it grew the metal in 19 of the 24 that did (RPBE in 4, and rev-vdW-DF2 in 2 if every adsorbate crowds every other), and wrongly in 3 of the 11 that didn't. It was off by 78 K (16%; +58 K) in 18 lowest reported temperatures of growth, against 47 K for guessing, and by 267 K (50%; +255 K) in 8 of decomposition, or 126 K (24%; +37 K) with graphite, against 86 K. Temperatures outside 50 to 650 °C count as those ends, and without graphite 9 of the 15 precursors didn't decompose below 650 °C. Most of the processes that grew the metal burn the ligands of Ru, Rh or Ir, and none confirms the model's growth from a chloride, or of a silicide or an aluminide.", "The model also missed our pass mark on published processes for Co, Cu, Ni, Pt, W and four nitrides, with no silicide or aluminide among them. They were listed beforehand, but the model was then changed after runs on closely related cycles, and a few weren't calculated. In rev-vdW-DF2 it grew the metal in 13 of 15 that did (7 if every adsorbate crowds every other, and 4 in RPBE), though two of those were only a Cu precursor's own decomposition. The count stayed at 13 until more of nitrogen's steps were added, which made it 14, but that came after these results had been seen, so the gain is no test. It grew the metal in just 2 of 12 more that had been set aside as poorer tests. It grew a conducting nitride in 2 of 10 that did, and only from 450 °C. Of 28 that gave an oxide, another nitride or nothing, it wrongly grew the conductor in 11 (4 with that crowding), and nothing in 14. With O₂ or O₃ as the only co-reactant, all 12 processes of Co, Cu, Ni and W really gave oxides, but it gave the metal in 7. It was off by a mean 122 K (23% of the absolute temperature; +89 K with its sign) in 11 lowest reported temperatures of growth, most of all on the nitrides, against 79 K for guessing their median. In 11 temperatures of decomposition, many only bounds and none on Cu or Ni, it was off by 264 K (51%; +264 K), or 135 K (26%; +84 K) with graphite, against 66 K. Those figures count as 650 °C the 2 that didn't grow below that, and the 7 that didn't decompose (1 with graphite).", "Against the tabulated enthalpies of 26 whole reactions of 12 precursors (halides, carbonyls and RuO₄), for each molecule of precursor, the mean absolute error was 1.57 eV (47% of the mean size) in rev-vdW-DF2, 1.59 (47%) in r²SCAN+rVV10, 1.94 (57%) in optB88-vdW and 1.76 (52%) in RPBE. Every one was too far uphill in every method, so the methods' spread doesn't show this error. VASP repeated three of them in all but RPBE, and was a further 0.05 to 0.36 eV uphill (2% to 13% of the error). In rev-vdW-DF2, 93 differences between them of over 0.3 eV (5.1 on average) were 15% off, and 95% had the right sign. So rev-vdW-DF2 missed our pass mark (0.5 eV and 15%). For 3 that burn two precursors' ligands, the mean absolute error was 5.53 eV (8.9% of the mean size) in rev-vdW-DF2, 4.46 (7.1%) in r²SCAN+rVV10, 5.67 (9.1%) in optB88-vdW and 4.88 (7.8%) in RPBE. So rev-vdW-DF2 missed our pass mark (the same).", "Against 15 barriers of small molecules on Ru, Rh, Ir and NiAl, derived from measurements (three are those of functionals that match molecular beams, one of them RPBE), the mean absolute error was 0.41 eV (46% of the mean size) in rev-vdW-DF2, 0.50 (55%) in r²SCAN+rVV10, 0.35 (39%) in optB88-vdW and 0.16 (18%) in RPBE. On average rev-vdW-DF2 put the 7 from the gas 0.56 eV (77%) too low, the 5 splittings on the surface 0.29 eV (31%) too low and the 3 recombinations 0.28 eV (22%) too high. In rev-vdW-DF2, 29 differences between them of over 0.2 eV (0.87 on average) were 58% off, and 86% had the right sign. So rev-vdW-DF2 missed our pass mark (0.2 eV and 25%, with differences under 50% off and 85% right in sign). RPBE met it. Trends between faces are barely tested. No measured case had a halogen, a precursor or a large ligand, or was on Mo or a silicide.", "Against 9 binding energies of H, O and small molecules on Ru, Rh and Ir, derived from measurements, the mean absolute error was 0.33 eV (29% of the mean size) in rev-vdW-DF2, 0.49 (43%) in r²SCAN+rVV10, 0.33 (29%) in optB88-vdW and 0.29 (25%) in RPBE. In rev-vdW-DF2, all of them were too strong. RPBE's error is mostly that of NH₃ and two alkanes, which it binds too weakly or not at all. In rev-vdW-DF2, 7 differences between them of over 0.2 eV (0.61 on average) were 25% off, and 100% had the right sign. So rev-vdW-DF2 missed our pass mark (0.2 eV and 25%, with differences under 50% off and 85% right in sign). Trends between faces are barely tested. No measured case had a halogen, a precursor or a large ligand, or was on Mo or a compound."], "this_network": {"fragments": 101, "steps": {"with a saddle": 173, "with no saddle on their lowest proposed path": 4, "with an estimated top": 5, "left out for want of a value": 1}, "layers": 18, "left_out": ["CH3OH* → CH3* + OH*"]}, "how_steps_are_given": "Each functional's list is the reaction energy and the barrier (electronic, in eV), and log10 of the rate constant per second at 200, 300 and 400 °C. All are for the bare face, and count from reactants that lie apart, so crowding changes them. A rate is the constant times each reactant's coverage, and a landing's is for one site at its dose's pressure. The bonds and the prefactor are rev-vdW-DF2's, and the prefactor goes with the electronic barrier at 300 °C. The lists of fastest steps rank only scissions, chosen transfers and desorption, and not additions or most other reverse steps, which may be faster.", "cycle": {"simulation": "rev-vdW-DF2's at 400 °C", "outcome": "self-limited growth", "its last cycle's balance for each Pt atom, to two figures, without traces but with side reactions, which an endless supply of gas can make huge": "Pt(CH3)3Cp(g) + 14 N2O(g) → Pt(s) + 4.5 CO2(g) + 2.3 HCN(g) + 1.1 CO(g) + 4.8 H2(g) + 12 N2(g) + 2.4 NO(g) + 0.36 O2(g) + 0.12 CH4(g) + 0.87 H2O(g)", "route": "One closed route along that cycle's net flows, for one unit of Pt. Others run beside it, so its net reaction needn't be the balance.", "net": {"reaction": "Pt(CH3)3Cp(g) + 16 N2O(g) → Pt(s) + 8 CO2(g) + 7 H2(g) + 16 N2(g)", "electronic energy, and free energy at 200, 300 and 400 °C with each gas at 1 bar, in eV": {"rev-vdW-DF2": [-36.71, -47.5, -49.36, -51.26], "r²SCAN+rVV10": [-38.03, -48.82, -50.68, -52.58], "optB88-vdW": [-38.28, -49.08, -50.93, -52.83], "RPBE": [-38.02, -48.81, -50.67, -52.57]}, "agreement": "The functionals agree on the sign at 300 °C, where they differ by up to 1.57 eV, or 3% of its mean size.", "by_other_methods": {"about": "Enthalpy at 298 K, partly from measurement. The gases and the solid's free atoms are in each method, in Gaussians, with rev-vdW-DF2's vibrations. The atoms condense by their elements' measured enthalpies of sublimation (CRC Handbook, 2000), and a compound forms from its elements in rev-vdW-DF2. It has no spin–orbit coupling, whose lowering of a heavy atom would put deposition further downhill. No rate or simulation uses it. Against the tabulated enthalpies of 12 reductions of gaseous halides and oxides by H₂, the mean absolute error was 0.46 eV (20% of the mean size) in ωB97M-V, 0.55 (23%) in ωB97M(2) and 0.35 (15%) in CCSD(T). So ωB97M-V missed our pass mark (0.5 eV and 15%). On the 26 reactions by which the slabs' methods were checked, the mean absolute error was 0.72 eV (21% of the mean size) in ωB97M-V, 0.85 (25%) in ωB97M(2) and 0.32 (9.4%) in CCSD(T). On the 3 that burn ligands, the mean absolute error was 1.68 eV (2.7% of the mean size) in ωB97M-V, 1.68 (2.7%) in ωB97M(2) and 0.32 (2.1%) in CCSD(T) (on the 1 that gave a value). No scored case had Rh or Ir.", "enthalpy_at_25_°C_eV": {"CCSD(T)": -49.13, "ωB97M-V": -49.28, "ωB97M(2)": -48.37}}}, "doses": [{"dose": "Pt(CH3)3Cp", "sum": "Pt(CH3)3Cp(g) → Pt(s) + 2 CCHCHC* + 5 H2(g)", "steps": [{"step": "Pt(CH3)3Cp(g) → Pt(CH3)3(Cp)*", "rev-vdW-DF2": [-1.28, 0.0, 3.7, 3.6, 3.6], "r²SCAN+rVV10": [-1.66, 0.0, 3.7, 3.6, 3.6], "optB88-vdW": [-1.28, 0.0, 3.7, 3.6, 3.6], "RPBE": [0.25, 0.25, -4.5, -3.9, -3.4]}, {"step": "Pt(CH3)3(Cp)* → Pt(cyclo[CCHCHCHCH])(CH3)3* + H*", "rev-vdW-DF2": [-1.62, 0.56, 8.0, 8.9, 9.5], "r²SCAN+rVV10": [-1.93, 0.63, 7.3, 8.3, 9.0], "optB88-vdW": [-1.46, 0.52, 8.5, 9.3, 9.8], "RPBE": [-0.66, 0.57, 8.0, 8.8, 9.4], "bonds_at_the_saddle": "C–H 1.51 Å", "log10_prefactor": 13.8}, {"step": "Pt(cyclo[CCHCHCHCH])(CH3)3* → Pt(CH3)3* + cyclo[CCHCHCHCH]*", "rev-vdW-DF2": [-0.04, 0.33, 9.7, 10.3, 10.8], "r²SCAN+rVV10": [-0.11, 0.39, 9.1, 9.8, 10.4], "optB88-vdW": [-0.04, 0.21, 11.0, 11.4, 11.7], "RPBE": [-0.24, 0.08, 12.4, 12.5, 12.7], "bonds_at_the_saddle": "Pt–C 2.79 Å", "log10_prefactor": 13.3}, {"step": "cyclo[CCHCHCHCH]* → CHCHCHCHC*", "rev-vdW-DF2": [-0.52, 1.26, 0.5, 2.8, 4.4], "r²SCAN+rVV10": [-0.66, 1.33, -0.3, 2.1, 3.8], "optB88-vdW": [-0.46, 1.23, 0.7, 3.0, 4.5], "RPBE": [-0.45, 1.21, 1.0, 3.2, 4.7], "bonds_at_the_saddle": "C–C 2.04 Å", "log10_prefactor": 13.8}, {"step": "Pt(CH3)3* → Pt(CH3)2* + CH3*", "rev-vdW-DF2": [-0.18, 0.66, 6.1, 7.2, 8.0], "r²SCAN+rVV10": [-0.26, 0.62, 6.6, 7.6, 8.3], "optB88-vdW": [-0.16, 0.71, 5.6, 6.8, 7.7], "RPBE": [-0.17, 0.88, 3.8, 5.3, 6.4], "bonds_at_the_saddle": "Pt–C 2.17 Å", "log10_prefactor": 13.0}, {"step": "CHCHCHCHC* → CCHCHCHC* + H*", "rev-vdW-DF2": [-0.16, 0.6, 8.5, 9.4, 10.1], "r²SCAN+rVV10": [-0.11, 0.57, 8.8, 9.7, 10.3], "optB88-vdW": [-0.2, 0.63, 8.1, 9.1, 9.9], "RPBE": [-0.37, 0.58, 8.7, 9.6, 10.2], "bonds_at_the_saddle": "C–H 1.43 Å", "log10_prefactor": 14.7}, {"step": "CCHCHCHC* → CHCHCHC* + C*", "rev-vdW-DF2": [0.67, 1.64, -4.7, -1.7, 0.4], "r²SCAN+rVV10": [0.42, 1.47, -2.9, -0.3, 1.6], "optB88-vdW": [0.72, 1.75, -5.9, -2.7, -0.4], "RPBE": [0.83, 1.87, -7.1, -3.7, -1.3], "bonds_at_the_saddle": "C–C 2.22 Å", "log10_prefactor": 12.7}, {"step": "CHCHCHC* → CCHCHC* + H*", "rev-vdW-DF2": [-0.17, 0.46, 9.1, 9.7, 10.2], "r²SCAN+rVV10": [-0.39, 0.29, 10.9, 11.2, 11.5], "optB88-vdW": [0.06, 0.71, 6.5, 7.6, 8.4], "RPBE": [0.11, 0.77, 5.8, 7.1, 7.9], "bonds_at_the_saddle": "C–H 1.51 Å", "log10_prefactor": 13.8}, {"step": "Pt(CH3)2* → Pt(CH3)* + CH3*", "note": "Its lowest proposed path had no saddle. Any further barrier is the height of a pose on that path over the lowest one.", "rev-vdW-DF2": [-0.04, 0.41, 8.5, 9.1, 9.6], "r²SCAN+rVV10": [-0.14, 0.34, 9.2, 9.8, 10.2], "optB88-vdW": [-0.01, 0.45, 8.0, 8.8, 9.3], "RPBE": [0.06, 0.61, 6.4, 7.4, 8.2], "log10_prefactor": 12.8}, {"step": "Pt(CH3)* → Pt* + CH3*", "note": "Its lowest proposed path had no saddle. Any further barrier is the height of a pose on that path over the lowest one.", "rev-vdW-DF2": [0.22, 5.6, 6.7, 7.5], "r²SCAN+rVV10": [0.2, 5.6, 6.8, 7.6], "optB88-vdW": [0.18, 5.6, 6.8, 7.5], "RPBE": [0.38, 0.86, 3.3, 4.8, 5.9], "log10_prefactor": 12.4}, {"step": "CH3* → CH2* + H*", "times": "3", "rev-vdW-DF2": [0.09, 0.7, 5.6, 6.7, 7.5], "r²SCAN+rVV10": [-0.02, 0.63, 6.4, 7.3, 8.0], "optB88-vdW": [0.22, 0.83, 4.2, 5.6, 6.5], "RPBE": [0.28, 0.88, 3.7, 5.2, 6.2], "bonds_at_the_saddle": "C–H 1.54 Å", "log10_prefactor": 12.9}, {"step": "CH2* → CH* + H*", "times": "3", "rev-vdW-DF2": [-0.62, 0.18, 12.1, 12.3, 12.4], "r²SCAN+rVV10": [-0.77, 0.08, 13.0, 13.1, 13.1], "optB88-vdW": [-0.5, 0.28, 11.0, 11.3, 11.6], "RPBE": [-0.52, 0.27, 11.2, 11.5, 11.7], "bonds_at_the_saddle": "C–H 1.35 Å", "log10_prefactor": 13.9}, {"step": "CH* → C* + H*", "times": "2", "rev-vdW-DF2": [0.46, 1.2, 1.6, 3.6, 5.1], "r²SCAN+rVV10": [0.29, 1.1, 2.6, 4.5, 5.8], "optB88-vdW": [0.55, 1.3, 0.5, 2.8, 4.4], "RPBE": [0.61, 1.36, -0.1, 2.2, 3.9], "bonds_at_the_saddle": "C–H 1.54 Å", "log10_prefactor": 14.2}, {"step": "CH* + C* → CHC*", "rev-vdW-DF2": [0.85, 1.52, -3.2, -0.4, 1.6], "r²SCAN+rVV10": [1.0, 1.57, -3.8, -0.9, 1.2], "optB88-vdW": [0.84, 1.59, -4.0, -1.1, 1.0], "RPBE": [0.84, 1.65, -4.6, -1.5, 0.6], "bonds_at_the_saddle": "C–C 1.52 Å", "log10_prefactor": 13.0}, {"step": "CHC* + H* → C2H2*", "rev-vdW-DF2": [-0.66, 5.6, 6.9, 7.7], "r²SCAN+rVV10": [-0.5, 0.74, 4.6, 6.0, 7.0], "optB88-vdW": [-0.78, 0.61, 5.9, 7.1, 8.0], "RPBE": [-0.79, 0.6, 6.1, 7.2, 8.0], "bonds_at_the_saddle": "C–H 1.58 Å", "log10_prefactor": 12.5}, {"step": "C2H2* + C* → CHCHC*", "rev-vdW-DF2": [0.11, 1.41, -1.6, 1.0, 2.8], "r²SCAN+rVV10": [0.22, 1.59, -3.5, -0.6, 1.5], "optB88-vdW": [0.08, 1.36, -1.1, 1.4, 3.2], "RPBE": [0.05, 1.35, -0.9, 1.5, 3.3], "bonds_at_the_saddle": "C–C 2.11 Å", "log10_prefactor": 13.4}, {"step": "CHCHC* + C* → CCHCHC*", "rev-vdW-DF2": [-0.48, 1.35, -1.1, 1.4, 3.2], "r²SCAN+rVV10": [-0.31, 1.56, -3.3, -0.5, 1.5], "optB88-vdW": [-0.5, 1.33, -0.9, 1.5, 3.3], "RPBE": [-0.54, 1.31, -0.7, 1.7, 3.4], "bonds_at_the_saddle": "C–C 2.19 Å", "log10_prefactor": 13.3}, {"step": "2 H* → H2*, with no saddle by assumption", "times": "5", "note": "Many starts of H2* fell apart as they relaxed on the learned potential PET-MAD, so the simulation lets it split and rejoin with no saddle, beside any path that has one. DFT didn't test that.", "reaction_energy_eV": {"rev-vdW-DF2": 0.86, "r²SCAN+rVV10": 1.13, "optB88-vdW": 0.69, "RPBE": 0.65}}, {"step": "H2* → H2(g)", "times": "5", "rev-vdW-DF2": [0.06, 0.06, 11.6, 11.6, 11.5], "r²SCAN+rVV10": [0.08, 0.08, 11.4, 11.4, 11.3], "optB88-vdW": [0.07, 0.07, 11.5, 11.5, 11.4], "RPBE": [-0.04, 0.0, 12.7, 12.4, 12.3], "log10_prefactor": 12.1}, {"step": "Pt* → Pt(s)", "reaction_energy_eV": {"rev-vdW-DF2": -1.16, "r²SCAN+rVV10": -1.13, "optB88-vdW": -1.11, "RPBE": -1.03}}]}, {"dose": "N2O", "sum": "2 CCHCHC* + 16 N2O(g) → 8 CO2(g) + 2 H2(g) + 16 N2(g)", "steps": [{"step": "N2O(g) → N2O*", "times": "16", "rev-vdW-DF2": [-0.2, 0.0, 5.0, 4.8, 4.7], "r²SCAN+rVV10": [-0.32, 0.0, 5.1, 5.0, 5.0], "optB88-vdW": [-0.22, 0.0, 5.1, 4.9, 4.8], "RPBE": [0.28, 0.28, -0.2, 0.5, 1.1]}, {"step": "N2O* → N2* + O*", "times": "16", "rev-vdW-DF2": [-1.73, 0.43, 7.9, 8.6, 9.1], "r²SCAN+rVV10": [-2.05, 0.4, 8.3, 8.9, 9.4], "optB88-vdW": [-1.76, 0.39, 8.4, 9.0, 9.4], "RPBE": [-1.34, 0.75, 4.6, 5.9, 6.8], "bonds_at_the_saddle": "N–O 1.65 Å", "log10_prefactor": 12.4}, {"step": "CCHCHC* + O* → CCHCHCO*", "times": "2", "rev-vdW-DF2": [-0.78, 1.65, -3.8, -0.8, 1.4], "r²SCAN+rVV10": [-0.42, 2.03, -7.9, -4.1, -1.5], "optB88-vdW": [-1.03, 1.51, -2.3, 0.4, 2.4], "RPBE": [-1.4, 1.39, -1.1, 1.5, 3.3], "bonds_at_the_saddle": "C–O 1.97 Å", "log10_prefactor": 13.7}, {"step": "CCHCHCO* → CHCHC* + CO*", "times": "2", "rev-vdW-DF2": [-0.48, 0.82, 4.9, 6.4, 7.4], "r²SCAN+rVV10": [-0.74, 0.72, 6.0, 7.2, 8.1], "optB88-vdW": [-0.28, 0.94, 3.6, 5.3, 6.4], "RPBE": [-0.19, 1.04, 2.6, 4.4, 5.7], "bonds_at_the_saddle": "C–C 2.10 Å", "log10_prefactor": 13.6}, {"step": "CHCHC* + O* → CCHCHO*", "times": "2", "rev-vdW-DF2": [-0.84, 1.17, 0.9, 3.1, 4.6], "r²SCAN+rVV10": [-0.65, 1.36, -1.1, 1.4, 3.1], "optB88-vdW": [-0.93, 1.13, 1.3, 3.4, 4.8], "RPBE": [-1.1, 1.12, 1.4, 3.5, 4.9], "bonds_at_the_saddle": "C–O 2.51 Å", "log10_prefactor": 13.3}, {"step": "CCHCHO* → CCHCO* + H*", "times": "2", "rev-vdW-DF2": [-0.35, 0.56, 8.8, 9.7, 10.3], "r²SCAN+rVV10": [-0.41, 0.59, 8.6, 9.4, 10.1], "optB88-vdW": [-0.26, 8.0, 9.0, 9.7], "RPBE": [-0.38, 0.51, 9.4, 10.2, 10.7], "bonds_at_the_saddle": "C–H 1.50 Å", "log10_prefactor": 14.6}, {"step": "CCHCO* → CHC* + CO*", "times": "2", "rev-vdW-DF2": [0.0, 0.87, 5.2, 6.7, 7.8], "r²SCAN+rVV10": [-0.14, 0.86, 5.3, 6.8, 7.9], "optB88-vdW": [0.07, 0.85, 5.3, 6.9, 7.9], "RPBE": [0.09, 0.89, 5.0, 6.6, 7.7], "bonds_at_the_saddle": "C–C 2.21 Å", "log10_prefactor": 14.4}, {"step": "CHC* → CH* + C*", "times": "2", "rev-vdW-DF2": [-0.85, 0.67, 5.3, 6.5, 7.4], "r²SCAN+rVV10": [-1.0, 0.57, 6.3, 7.4, 8.1], "optB88-vdW": [-0.84, 0.76, 4.4, 5.8, 6.7], "RPBE": [-0.84, 0.81, 3.9, 5.3, 6.4], "bonds_at_the_saddle": "C–C 1.52 Å", "log10_prefactor": 12.4}, {"step": "N2* → N2(g)", "times": "16", "rev-vdW-DF2": [0.31, 0.31, 12.4, 12.8, 13.1], "r²SCAN+rVV10": [0.45, 0.45, 10.9, 11.6, 12.1], "optB88-vdW": [0.28, 0.28, 12.8, 13.1, 13.1], "RPBE": [-0.15, 0.0, 13.0, 13.1, 13.1], "log10_prefactor": 15.6}, {"step": "CH* → C* + H*", "times": "2", "values": "as above"}, {"step": "CO* + O* → CO2*", "times": "8", "rev-vdW-DF2": [-0.09, 1.02, 2.1, 4.0, 5.4], "r²SCAN+rVV10": [0.17, 1.14, 0.8, 3.0, 4.5], "optB88-vdW": [-0.21, 0.98, 2.5, 4.4, 5.7], "RPBE": [-0.72, 0.95, 2.9, 4.7, 6.0], "bonds_at_the_saddle": "O–C 1.96 Å", "log10_prefactor": 13.0}, {"step": "CO2* → CO2(g)", "times": "8", "rev-vdW-DF2": [0.17, 0.17, 12.3, 12.5, 12.6], "r²SCAN+rVV10": [0.26, 0.26, 11.4, 11.7, 11.9], "optB88-vdW": [0.23, 0.23, 11.7, 12.0, 12.2], "RPBE": [-0.1, 0.0, 13.0, 13.1, 13.1], "log10_prefactor": 14.0}, {"step": "H* + O* → OH*", "times": "4", "rev-vdW-DF2": [0.03, 1.01, 2.4, 4.3, 5.7], "r²SCAN+rVV10": [0.15, 1.2, 0.3, 2.6, 4.2], "optB88-vdW": [-0.04, 0.97, 2.8, 4.7, 6.0], "RPBE": [-0.11, 0.94, 3.2, 5.0, 6.2], "bonds_at_the_saddle": "O–H 1.64 Å", "log10_prefactor": 13.2}, {"step": "OH* + C* → COH*", "times": "4", "rev-vdW-DF2": [-1.29, 0.71, 5.7, 7.0, 7.9], "r²SCAN+rVV10": [-1.1, 0.84, 4.3, 5.8, 6.9], "optB88-vdW": [-1.31, 0.71, 5.7, 7.0, 8.0], "RPBE": [-1.55, 0.61, 6.8, 7.9, 8.7], "bonds_at_the_saddle": "C–O 2.21 Å", "log10_prefactor": 13.3}, {"step": "COH* → CO* + H*", "times": "4", "rev-vdW-DF2": [-0.48, 0.95, 4.2, 5.7, 6.8], "r²SCAN+rVV10": [-0.52, 1.0, 3.7, 5.3, 6.4], "optB88-vdW": [-0.47, 0.98, 3.9, 5.5, 6.6], "RPBE": [-0.48, 1.01, 3.6, 5.2, 6.4], "bonds_at_the_saddle": "O–H 1.31 Å", "log10_prefactor": 14.1}, {"step": "2 H* → H2*, with no saddle by assumption", "times": "2", "values": "as above"}, {"step": "H2* → H2(g)", "times": "2", "values": "as above"}]}]}, "competing_reactions": {"fastest_steps_of_each_reactant_and_ligand": {"Pt(CH3)3(Cp)*": [{"step": "Pt(CH3)3(Cp)* + O* → Pt(CH3)3* + cyclo[CH(O)CHCHCHCH]*", "note": "Its top isn't a converged saddle, but is held where a learned potential's was.", "rev-vdW-DF2": [-2.23, 0.58, 8.0, 9.0, 9.8], "r²SCAN+rVV10": [-2.37, 0.65, 7.2, 8.4, 9.2], "optB88-vdW": [-2.21, 0.54, 8.3, 9.3, 10.0], "RPBE": [-1.72, 0.59, 7.9, 8.9, 9.7], "log10_prefactor": 14.1}, {"step": "Pt(CH3)3(Cp)* → Pt(cyclo[CCHCHCHCH])(CH3)3* + H*", "values": "as above"}, {"step": "Pt(CH3)3(Cp)* → Pt(CH3)3* + (Cp)*", "note": "Its top isn't a converged saddle, but is held where a learned potential's was.", "rev-vdW-DF2": [-2.43, 0.56, 7.5, 8.5, 9.1], "r²SCAN+rVV10": [-2.7, 0.49, 8.2, 9.1, 9.6], "optB88-vdW": [-2.38, 0.6, 7.0, 8.1, 8.8], "RPBE": [-1.78, 0.92, 3.7, 5.3, 6.4], "log10_prefactor": 13.4}, {"step": "Pt(CH3)3(Cp)* → Pt(CH3)3Cp(g)", "rev-vdW-DF2": [1.28, 1.28, 4.8, 7.1, 8.7], "r²SCAN+rVV10": [1.66, 1.66, 0.8, 3.8, 5.8], "optB88-vdW": [1.28, 1.28, 4.8, 7.1, 8.7], "RPBE": [-0.25, 0.0, 13.0, 13.1, 13.1], "log10_prefactor": 18.4}], "N2O*": [{"step": "N2O* → N2O(g)", "rev-vdW-DF2": [0.2, 0.2, 13.0, 13.1, 13.1], "r²SCAN+rVV10": [0.32, 0.32, 11.8, 12.3, 12.6], "optB88-vdW": [0.22, 0.22, 13.0, 13.1, 13.1], "RPBE": [-0.28, 0.0, 13.0, 13.1, 13.1], "log10_prefactor": 14.9}, {"step": "N2O* → NO* + N*", "rev-vdW-DF2": [-1.04, 0.32, 8.6, 9.1, 9.4], "r²SCAN+rVV10": [-1.32, 0.27, 9.1, 9.5, 9.8], "optB88-vdW": [-0.93, 0.34, 8.3, 8.8, 9.2], "RPBE": [-0.47, 0.62, 5.4, 6.4, 7.2], "bonds_at_the_saddle": "N–N 1.92 Å", "log10_prefactor": 11.9}, {"step": "N2O* → N2* + O*", "values": "as above"}], "CH3*": [{"step": "CH3* → CH2* + H*", "values": "as above"}, {"step": "CH3* + O* → CH2* + OH*", "rev-vdW-DF2": [0.12, 1.46, -2.0, 0.5, 2.2], "r²SCAN+rVV10": [0.13, 1.6, -3.4, -0.7, 1.2], "optB88-vdW": [0.19, 1.54, -2.8, -0.2, 1.6], "RPBE": [0.17, 1.55, -2.8, -0.2, 1.6], "bonds_at_the_saddle": "C–H 1.36 Å, H–O 1.22 Å", "log10_prefactor": 13.3}, {"step": "CH3* → CH3(g)", "rev-vdW-DF2": [2.28, 2.28, -7.2, -3.2, -0.5], "r²SCAN+rVV10": [2.24, 2.24, -6.8, -2.9, -0.2], "optB88-vdW": [2.25, 2.25, -6.9, -3.0, -0.3], "RPBE": [1.75, 1.75, -1.6, 1.4, 3.5], "log10_prefactor": 16.8}], "(Cp)*": [{"step": "(Cp)* → cyclo[CCHCHCHCH]* + H*", "rev-vdW-DF2": [0.78, 1.35, 0.6, 2.9, 4.5], "r²SCAN+rVV10": [0.66, 1.3, 1.1, 3.3, 4.9], "optB88-vdW": [0.89, 1.45, -0.5, 2.0, 3.7], "RPBE": [0.88, 1.46, -0.6, 1.9, 3.7], "bonds_at_the_saddle": "C–H 1.68 Å", "log10_prefactor": 14.7}, {"step": "(Cp)* → CHCHCHCHCH*", "rev-vdW-DF2": [0.36, 1.44, -1.4, 1.2, 3.0], "r²SCAN+rVV10": [0.25, 1.44, -1.5, 1.1, 3.0], "optB88-vdW": [0.42, 1.52, -2.2, 0.5, 2.4], "RPBE": [0.45, 1.54, -2.5, 0.3, 2.2], "bonds_at_the_saddle": "C–C 2.06 Å", "log10_prefactor": 13.8}, {"step": "(Cp)* + O* → cyclo[CCHCHCHCH]* + OH*", "rev-vdW-DF2": [0.8, 1.66, -3.0, -0.1, 2.0], "r²SCAN+rVV10": [0.8, 1.81, -4.5, -1.4, 0.8], "optB88-vdW": [0.85, 1.7, -3.3, -0.4, 1.7], "RPBE": [0.78, 1.68, -3.1, -0.2, 1.9], "bonds_at_the_saddle": "C–H 1.47 Å, H–O 1.24 Å", "log10_prefactor": 14.6}]}, "the_precursor_alone": {"about": "One dose and purge of the precursor on the clean face at 400 °C, in rev-vdW-DF2's simulation.", "gases_given_off_less_taken_up_per_nm2": {"H2(g)": 9.4, "Pt(CH3)3Cp(g)": -2.0, "CH4(g)": 0.28}, "left_on_each_nm2": {"CCHCHC*": 3.2, "CCHCHCHC*": 0.57, "C*": 0.14}, "one_of_its_routes": "Pt(CH3)3Cp(g) → Pt(s) + CCHCHCHC* + 3/4 CCHCHC* + 19/4 H2(g)", "steps": [{"step": "Pt(CH3)3Cp(g) → Pt(CH3)3(Cp)*", "values": "as above"}, {"step": "Pt(CH3)3(Cp)* → Pt(cyclo[CCHCHCHCH])(CH3)3* + H*", "values": "as above"}, {"step": "Pt(cyclo[CCHCHCHCH])(CH3)3* → Pt(CH3)3* + cyclo[CCHCHCHCH]*", "values": "as above"}, {"step": "cyclo[CCHCHCHCH]* → CHCHCHCHC*", "values": "as above"}, {"step": "Pt(CH3)3* → Pt(CH3)2* + CH3*", "values": "as above"}, {"step": "CHCHCHCHC* → CCHCHCHC* + H*", "values": "as above"}, {"step": "Pt(CH3)2* → Pt(CH3)* + CH3*", "values": "as above"}, {"step": "Pt(CH3)* → Pt* + CH3*", "values": "as above"}, {"step": "CH3* → CH2* + H*", "times": "3", "values": "as above"}, {"step": "CH2* → CH* + H*", "times": "3", "values": "as above"}, {"step": "CH* → C* + H*", "times": "9/4", "values": "as above"}, {"step": "CH* + C* → CHC*", "times": "3/4", "values": "as above"}, {"step": "CHC* + H* → C2H2*", "times": "3/4", "values": "as above"}, {"step": "C2H2* + C* → CHCHC*", "times": "3/4", "values": "as above"}, {"step": "CHCHC* + C* → CCHCHC*", "times": "3/4", "values": "as above"}, {"step": "2 H* → H2*, with no saddle by assumption", "times": "19/4", "values": "as above"}, {"step": "H2* → H2(g)", "times": "19/4", "values": "as above"}, {"step": "Pt* → Pt(s)", "values": "as above"}]}, "by_thermodynamics": {"about": "Each reactant's most favourable overall reaction by itself or with the film, whatever its rate, among the calculated solids and this network's gases, by rev-vdW-DF2's free energy at 300 °C.", "Pt(CH3)3Cp": {"reaction": "Pt(CH3)3Cp(g) → Pt(s) + 9/2 C(s) + 7/2 CH4(g)", "electronic energy, and free energy at 200, 300 and 400 °C with each gas at 1 bar, in eV": {"rev-vdW-DF2": [-4.91, -6.23, -6.48, -6.71], "r²SCAN+rVV10": [-5.05, -6.37, -6.62, -6.85], "optB88-vdW": [-4.97, -6.28, -6.53, -6.77], "RPBE": [-4.32, -5.64, -5.89, -6.12]}, "agreement": "The functionals agree on the sign at 300 °C, where they differ by up to 0.73 eV, or 11% of its mean size."}, "N2O": {"reaction": "3/4 Pt(s) + N2O(g) → 1/4 Pt3O4(s) + N2(g)", "electronic energy, and free energy at 200, 300 and 400 °C with each gas at 1 bar, in eV": {"rev-vdW-DF2": [-1.22, -1.18, -1.16, -1.15], "r²SCAN+rVV10": [-1.43, -1.39, -1.37, -1.36], "optB88-vdW": [-1.43, -1.39, -1.37, -1.36], "RPBE": [-0.91, -0.86, -0.85, -0.83]}, "agreement": "The functionals agree on the sign at 300 °C, where they differ by up to 0.52 eV, or 44% of its mean size."}}, "decomposition_in_the_gas": {"method": "Single points in Gaussian bases in our DFT code, on PBE0-D3(BJ) structures, for the single steps that a search with the learned potential OrbMol-v2 found likeliest. Saddles have transition-state theory's rates, and bonds that break without one a ceiling, from rejoining at every collision. The rates are for 10 Pa of the vapour in 100 Pa of N2, and are forward ones alone, so less is lost where the products rejoin. Surfaces, chains and routes of several steps aren't counted, and can be far faster. Against 5 measured rates of silanes' and aluminium alkyls' eliminations at high pressure, the rates were off by a mean factor of 18.1 in ωB97M-V, 19.8 in PBE0-D3(BJ) and 86.0 in r²SCAN-D4. As free-energy barriers, in ωB97M-V, 8 differences between them of over 0.2 eV (0.68 on average) were 29% off, and 100% had the right sign. So ωB97M-V missed our pass mark (tenfold, with differences under 50% off and 85% right in sign). No transition metal's rate was checked, nor the slowing at low pressure. These rates aren't in the simulation.", "Pt(CH3)3Cp": {"fastest_at_400_°C": "Pt(CH3)3Cp → Pt(CH3)2Cp + CH3", "doubts": ["The total lacks Pt(CH3)3Cp → Pt(cyclo[CCHCHCHCH])(CH3)2 + CH4, which has no rate but may be faster."], "log10 of a ceiling on the calculated channels' forward rate per second at 200, 300 and 400 °C": {"ωB97M-V": [-4.9, -0.8, 2.1], "PBE0-D3(BJ)": [-4.5, -0.5, 2.4], "r²SCAN-D4": [-3.4, 0.5, 3.2], "ωB97M(2)": [-6.5, -2.1, 1.0], "CCSD(T)": [-6.0, -1.7, 1.3]}}, "N2O": {"fastest_at_400_°C": "N2O → N2 + O", "doubts": ["Some of these results are doubtful; see the notes after them."], "log10 of a ceiling on the calculated channels' forward rate per second at 200, 300 and 400 °C": {"ωB97M-V": [-8.2, -5.2, -3.2], "PBE0-D3(BJ)": [-12.3, -8.5, -5.9], "r²SCAN-D4": [-14.2, -10.2, -7.3], "ωB97M(2)": [-8.5, -5.5, -3.4], "CCSD(T)": [-7.4, -4.6, -2.6]}, "notes_on_the_results": {"doubts": ["The fastest channel, N2O → N2 + O, needs a change of spin, so its real rate may be lower by many powers of ten."]}}}}, "simulated_growth": {"about": "Simulated every 25 °C. Growth is the metal's atoms a nm² in the last cycle, and counts from 0.15. It's unlimited, as in chemical vapour deposition, if it's over 30 or if a dose of the precursor by itself still deposits over a quarter as much after 200 to 1,900 s of it, on the shared steps, which lack any traps or routes that this cycle's add. That deposit may then still be changing, by tenfold or more. What one reactant deposits otherwise is named at about that share, and etching is a net loss of the metal. Such rates assume an endless supply of gas. Self-limited growth needn't be saturated, since the cycle may clear the residues that stop a reactant by itself. A window is where growth is self-limited, the metal's share of the deposit is within 9 at.% of the film's, the precursor doesn't go on depositing with its residues, and no foreign solid is named. One is named only if it's favoured at the end of every dose (in unlimited growth, of the precursor's), among the elements and the incomplete set of compounds, nearly all binary, that were calculated. The face also has to hold over one atom a nm² of each of its foreign elements, even if only in whole ligands, so a solid may be favoured within a window too. Of several, the one that gains most for each of its atoms is named, though another may be more stable. Where the cycles swing, and no solid passes that test in all of them, one that passes it in over half of them is named. All four functionals put every checked deposition from a halide, a carbonyl or RuO4 too far uphill, by about half of its enthalpy's mean size, so a lack of growth, or etching, may be false even where they agree.", "doubt": "As the precursor lands, a ligand already lets go of much of its hold on the metal, so its binding includes that, and its first barriers aren't those of the whole molecule. Whether a search finds such a form is partly chance, and can make similar precursors' binding differ by over 2 eV. The precursor's carbon has no sink in the model's main runs, so any that stays shuts the face, and limits the growth by assumption. A lack of deposition by the precursor alone, or a window's upper end, is therefore no sign that it's stable. In the other limit, if its carbon can also become graphite with no barrier, which may be too easy, the precursor alone first goes on depositing at 425 °C in rev-vdW-DF2. Only bare C atoms and chains become graphite, so any other fragments can jam the face, and delay that by over 100 K. Whether rev-vdW-DF2 has a window rests on which adsorbates are assumed to crowd each other.", "rev-vdW-DF2": {"outcomes": {"50 to 250 °C": "no growth of Pt, with solid C favoured", "275 to 350 °C": "self-limited growth, with solid C favoured", "375 to 650 °C": "self-limited growth"}, "°C": [100, 150, 200, 250, 300, 350, 400], "Pt in a cycle": [0, 0.012, 0.042, 0.097, 0.43, 1.8, 2.1], "Pt from the precursor alone, with no sink for its carbon": [0.0077, 0.011, 0.0077, 0, 0, 0, 0], "Pt from the precursor alone, if its residues can form solids, and its carbon graphite, with no barrier": [0.017, 0.027, 0.0063, 0, 0, 0.014, 0], "still_changing_in_the_last_cycle": "225 to 250 °C", "earlier_cycles_that_did_grow_where_the_last_doesn't,_if_ten_or_more": {"250 °C": 31}, "C left in broken ligands by its first dose": [4.6, 3.4, 5.6, 12, 15, 16, 16], "at_250_°C_where_the_cycles_give_no_growth": {"left_on_each_nm2": {"CCHCHC*": 4.0, "N*": 2.2, "O*": 0.16, "CCHCHCHC*": 0.14}, "most_limiting_step": "N2O* → N2* + O*, in the dose and purge of N2O. Its barrier on the bare face is 0.43 eV. Made ten times faster both ways, it raises the growth a few cycles later from 0.095 to 0.4, the most of 59 tried that pile up no residue. Over the last 20 of 200 more cycles the mean growth is 0.64 with that haste, and 0.091 without."}}, "r²SCAN+rVV10": {"outcomes": {"50 to 275 °C": "no growth of Pt, with solid C favoured", "300 to 400 °C": "self-limited growth, with solid C favoured", "425 to 650 °C": "self-limited growth"}, "°C": [100, 150, 200, 250, 300, 350, 400], "Pt in a cycle": [0, 0.0098, 0, 0.015, 0.15, 0.63, 2.1], "Pt from the precursor alone, with no sink for its carbon": [0.013, 0, 0, 0, 0, 0, 0], "Pt from the precursor alone, if its residues can form solids, and its carbon graphite, with no barrier": [0.028, 0.099, 0.014, 0, 0.026, 0.011, 0], "C left in broken ligands by its first dose": [3.9, 4.2, 7.0, 13, 16, 16, 17], "at_275_°C_where_the_cycles_give_no_growth": {"left_on_each_nm2": {"CCHCHC*": 4.4, "O*": 3.8, "N*": 0.74}, "most_limiting_step": "N2O* → N2* + O*, in the dose and purge of N2O. Its barrier on the bare face is 0.40 eV. Made ten times faster both ways, it raises the growth a few cycles later from 0.062 to 0.17, the most of 51 tried that pile up no residue. Over the last 20 of 200 more cycles the mean growth is 0.17 with that haste, and 0.062 without."}}, "optB88-vdW": {"outcomes": {"50 to 175 °C": "no growth of Pt, with solid C favoured", "200 to 325 °C": "self-limited growth, with solid C favoured", "350 to 650 °C": "self-limited growth"}, "°C": [100, 150, 200, 250, 300, 350, 400], "Pt in a cycle": [0, 0.029, 0.24, 0.75, 2.3, 2.5, 2.3], "Pt from the precursor alone, with no sink for its carbon": [0.011, 0, 0, 0, 0, 0, 0.0087], "Pt from the precursor alone, if its residues can form solids, and its carbon graphite, with no barrier": [0.01, 0, 0.0058, 0.02, 0, 0, 0.0066], "still_changing_in_the_last_cycle": "200 to 250 °C", "C left in broken ligands by its first dose": [7.6, 4.7, 8.1, 14, 17, 16, 16], "at_175_°C_where_the_cycles_give_no_growth": {"left_on_each_nm2": {"O*": 2.0, "CH2C*": 1.8, "CCHCHC*": 1.8, "CHCCHCHO*": 0.54}, "most_limiting_step": "N2O* → N2* + O*, in the dose and purge of N2O. Its barrier on the bare face is 0.39 eV. Made ten times faster both ways, it raises the growth a few cycles later from 0.11 to 0.24, the most of 58 tried that pile up no residue. Over the last 20 of 200 more cycles the mean growth is 0.24 with that haste, and 0.1 without."}}, "RPBE": {"outcomes": {"50 to 650 °C": "no growth of Pt"}, "°C": [100, 150, 200, 250, 300, 350, 400], "Pt in a cycle": [0, 0, 0, 0, 0, 0, 0], "Pt from the precursor alone, with no sink for its carbon": [0, 0, 0, 0, 0, 0, 0], "Pt from the precursor alone, if its residues can form solids, and its carbon graphite, with no barrier": [0, 0, 0, 0, 0, 0, 0], "C left in broken ligands by its first dose": [0, 0, 0, 0, 0, 0, 0], "at_400_°C_where_the_cycles_give_no_growth": {"left_on_each_nm2": {"N*": 0.18}}}, "rev-vdW-DF2, if every adsorbate crowds every other": {"50 to 400 °C": "no growth of Pt, with solid C favoured", "425 to 450 °C": "self-limited growth", "475 to 650 °C": "self-limited growth, with solid C favoured"}}, "one_simulated_cycle": {"about": "Cycle 4 of rev-vdW-DF2's simulation at 400 °C, on each nm². Only the largest amounts are given.", "doses": [{"dose": "Pt(CH3)3Cp", "gases_given_off_less_taken_up": {"H2(g)": 9.3, "Pt(CH3)3Cp(g)": -2.1, "HCN(g)": 1.4, "H2O(g)": 0.56, "CO2(g)": 0.3, "CH4(g)": 0.26, "CO(g)": 0.15}, "left_after_its_purge": {"CCHCHC*": 3.1, "CCHCHCHC*": 0.45, "N*": 0.43, "C*": 0.24, "CHCHCCH*": 0.099}}, {"dose": "N2O", "gases_given_off_less_taken_up": {"N2O(g)": -30, "N2(g)": 25, "CO2(g)": 9.3, "NO(g)": 5.1, "HCN(g)": 3.5, "CO(g)": 2.3, "H2O(g)": 1.3}, "left_after_its_purge": {"N*": 1.6, "O*": 1.3, "CN*": 0.29}}]}, "simulated_window_up_to_400_°C": {"rev-vdW-DF2": "375 to 400 °C", "r²SCAN+rVV10": "none", "optB88-vdW": "350 to 400 °C", "RPBE": "none", "agreement": "The functionals disagree on whether there is one.", "rev-vdW-DF2, if every adsorbate crowds every other": "none", "rev-vdW-DF2, if the steps whose tops weren't found have no barrier": "375 to 400 °C", "what the precursor's own deposition leaves of each window if its carbon can also become graphite with no barrier": {"rev-vdW-DF2": "375 to 400 °C", "optB88-vdW": "350 to 400 °C"}, "caveat": "Within rev-vdW-DF2's window, a long dose of the precursor by itself favours solid C. It might go on decomposing on that solid, which the model can't show, so a real window may end far lower.", "solids_within_a_cycle": "At 400 °C rev-vdW-DF2 favours solid C after Pt(CH3)3Cp, by 0.96 eV an atom. The model keeps such atoms on top, for another dose to remove, so a real film may be less pure, or that solid.", "self-limited growth, without the window's other conditions": {"rev-vdW-DF2": "275 to 400 °C", "r²SCAN+rVV10": "300 to 400 °C", "optB88-vdW": "200 to 400 °C", "RPBE": "none"}}}